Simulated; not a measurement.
{"formula": "SrV3O7", "space_group": "Pmmn", "property": "magnetic ordering temperature, exchange couplings and magnons", "method": {"name": "r²SCAN+U (U = 1 eV on V) fit to collinear orders' energies, with a classical Monte Carlo", "program": "The DFT code and UppASD 6.0.2", "known_error": "On oxides and fluorides with a U it was mostly too low, and came within a quarter of the measured ordering temperature for 7 of 9 in our first test but only 1 of 11 in a second, where it gave 0.1 to 2 times the measured one, and it was far too high for a ferromagnetic iodide."}, "notes": ["The couplings are from the energies of collinear orders, with the relaxed crystal held. 13 runs were made, in cells of up to 44 atoms. The k-meshes have 24 to 36 points.", "The Curie–Weiss temperature is much rougher than an ordering temperature, and can have the wrong sign where couplings compete.", "A coupling's neighbours are the number of such pairs that an atom of its first site has, on average.", "With the same couplings, quantum spins S would have mean-field and Curie–Weiss temperatures (S + 1)/S times as large as these classical ones.", "With a U the couplings and magnons may still be too strong. Classical spins order too low, which can hide that in the temperature.", "An element's sites are numbered as they come in the structure.", "The remaining notes are on the crystal's structure and ground state.", "r²SCAN+U can choose the wrong magnetic order, or give one to a crystal that really has none.", "A U can give moments to a compound with one d electron that really has none, as it does the metal SrVO₃, and VO₂, whose ions really pair."], "caution": "Some of these results are doubtful; see the notes after them.", "structure": {"origin_choice": 2, "cell": {"a": 5.271, "b": 10.495, "c": 5.4}, "sites": [["Sr", "2a", 0.25, 0.25, 0.1446], ["V", "2b", 0.25, 0.75, 0.4094], ["V", "4e", 0.25, 0.0167, 0.622], ["O", "2b", 0.25, 0.75, 0.1084], ["O", "4e", 0.25, 0.049, 0.9143], ["O", "8g", 0.0132, 0.6205, 0.5385]], "relaxed_in": "r²SCAN+U (U = 1 eV on V)", "starting_structure": "a measured one from the Crystallography Open Database"}, "values": {"neel_temperature_K": 12, "mean_field_temperature_K": 46, "curie_weiss_temperature_K": 6.8, "model_keeps_the_order": true, "magnon_bandwidth_meV": 45, "fastest_magnon_speed_km_per_s": 4.9, "mean_spins_with_what_they_induce_μB": {"V1": 1.0, "V2": 1.0}, "chief_couplings": [{"pair": "V2–V2", "distance_Å": 2.97, "neighbours": 2, "spins": "opposed", "J_meV": 0.8}, {"pair": "V2–V2", "distance_Å": 4.9, "neighbours": 1, "spins": "parallel", "J_meV": -0.59}, {"pair": "V1–V2", "distance_Å": 3.03, "neighbours": 2, "spins": "parallel", "J_meV": 5.57}, {"pair": "V1–V2", "distance_Å": 3.6, "neighbours": 4, "spins": "opposed", "J_meV": -2.14}, {"pair": "V1–V1", "distance_Å": 5.27, "neighbours": 2, "spins": "parallel", "J_meV": -0.98}]}, "measured": ["Measured on SrV3O7 (Pnma): Néel temperature 35 K."], "ground_state": {"method": "r²SCAN+U", "program": "dft", "energy_above_hull_meV_per_atom": 10, "magnetic_order": "antiferromagnetic"}, "notes_on_the_results": {"notes": ["They are fitted to E = −Σ J e·e over pairs of unit vectors, so a positive J favours parallel spins. There are 7 couplings, out to 5.3 Å, which take in those of longer bonds. Of the couplings, 2 are too small to tell from none, and taken as none. The fit misses the energies by 0.06 meV per spin, where those energies span 13 meV per spin.", "All of one atom's couplings add up to: V1 +17.7, V2 +7.65 meV. In such a sum each counts as positive where it favours this order. In the model, parallel spins lie 4.6 meV per spin above this order, with the structure held.", "In the model this order is stable against every small turn, so no spiral, canting or other order lies lower.", "Its layers or chains are hardly coupled, or their couplings cancel, and a lone layer or chain of such spins never quite orders. So the Monte Carlo's figure is only an estimate: the temperature at which the order spreads across the finite sample that was simulated, or across one of its layers. Whether and where the real crystal orders would depend on its anisotropy and on quantum fluctuations, which are left out.", "The magnons are from linear spin-wave theory without anisotropy. The long waves' speed in the slowest direction couldn't be settled."]}, "run_times": {"this_property": ["r²SCAN+U single point, 6 runs (22 atoms, 36 k-points, spin-polarised): 28 to 64 s each on 4 vCPUs, summing to 4.2 min.", "r²SCAN+U single point, 7 runs (44 atoms, spin-polarised): from 15 s to 67 s (both of those: 24 k-points) on 16 vCPUs, summing to 4.2 min.", "UppASD, classical Heisenberg Monte Carlo temperature scan with the model's ground state and spin waves (6 spins and 20 couplings per cell, supercells of some thousands of spins): 64 s on 16 vCPUs (AMD EPYC).", "Together these used 1.7 vCPU-hours."]}}